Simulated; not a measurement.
{"step": "Hf(NH2)* → Hf* + NH2*", "face": "HfN(100)", "about": "Part of a network of reactions for the thermal atomic layer deposition of HfN on itself. The slab was cut from the crystal at rev-vdW-DF2's lattice (a = 4.529 Å), and is 6.9 Å thick, with its lowest 50% of atoms held and Hf and N outermost. In rev-vdW-DF2 it had the lowest surface energy of 6 endings with the film's own formula, of 6 low-index faces that aren't polar, each in its smallest cell. In rev-vdW-DF2's tests of this slab with Cl, CO and an adatom, a finer k-mesh than the energies' moved an energy of adsorption by up to 0.02 eV (1.1%), a wider cell (where the site was the same) by 0.01 eV (0.6%), and more held layers by 0.07 eV (3.0%), where the percentages are of those energies' mean size. Its low work function can bring the program's warning of density in the vacuum, but 7.5 Å more vacuum moved the energies of NH₃, NH₂ and Br by at most 0.001 eV (0.1% of their binding). Vibrations are taken on a rigid slab, so by the reduced mass the stretch of a bond to one of its N, other than H's, can be a quarter or more too low.", "method": "Plane-wave PAW DFT in our DFT code. rev-vdW-DF2 made the structures and vibrations, from starts that learned potentials proposed, and r²SCAN+rVV10, optB88-vdW and RPBE are single points on those structures. optB88-vdW is close kin to rev-vdW-DF2, so their agreement shows little, and RPBE has no dispersion, so it binds large fragments too weakly. A star marks what is adsorbed. Each fragment is alone in its cell on a clean face, where a film that grows is crowded and rough. Energies are electronic, with no zero-point energy unless they say so. The slab is Hf40N40, with its lowest 40 atoms held, in a cell of 1.03 nm² by 22.5 Å, with a dipole correction. Its k-mesh is 2×2 shifted for structures and 3×3 for energies, which are extrapolated from a Gaussian smearing of 0.2 eV. Each energy had a search for lower electronic states. rev-vdW-DF2's also tested for a magnet, and the other methods have spin only where it found one. Wavenumbers are with the slab held still, so by the reduced mass the stretch of a bond to one of its atoms is too low, by up to about half where that atom is much the lighter. Reactants and products are each at their lowest found, and apart, from runs that aren't among those timed here. Atoms count as bonded within 1.22 times the sum of their covalent radii plus 0.1 Å, and hollows of different stacking aren't told apart.", "search": "The learned potential PET-MAD began 18 scans and 40 guesses with the bonds half made, and refined the lowest, which it also tried at 24 other places. Another learned potential climbed from 32 copies of the lowest tops. DFT tried 1 of the lowest paths, and a lower one may exist. Moves between sites and conformers are taken to be faster than the step. One calculator jumped between all these structures, which is the likely cause of any warning on its trajectory's energy.", "known_errors": ["Against 15 barriers of small molecules on Ru, Rh, Ir and NiAl, derived from measurements (three are those of functionals that match molecular beams, one of them RPBE), the mean absolute error was 0.41 eV (46% of the mean size) in rev-vdW-DF2, 0.50 (55%) in r²SCAN+rVV10, 0.35 (39%) in optB88-vdW and 0.16 (18%) in RPBE. On average rev-vdW-DF2 put the 7 from the gas 0.56 eV (77%) too low, the 5 splittings on the surface 0.29 eV (31%) too low and the 3 recombinations 0.28 eV (22%) too high. In rev-vdW-DF2, 29 differences between them of over 0.2 eV (0.87 on average) were 58% off, and 86% had the right sign. So rev-vdW-DF2 missed our pass mark (0.2 eV and 25%, with differences under 50% off and 85% right in sign). RPBE met it. Trends between faces are barely tested. No measured case had a halogen, a precursor or a large ligand, or was on Mo or a silicide.", "In all 26 whole reactions that were checked against tabulated enthalpies (of metal halides, carbonyls and RuO₄), all four methods put the way from the gaseous precursor to the film too far uphill, by a mean 1.6 to 1.9 eV a molecule (47% to 57% of the mean size). Their spread doesn't show this error, and how it's shared among the steps is unknown.", "A random 162 steps were searched again on PET-MAD alone, about three times as hard and from another seed. In rev-vdW-DF2 its top was over 0.1 eV lower (about 14% of a typical barrier) in 24, and that much higher in 11. Only 10 of the lower ones were converged saddles that lead to the products, and those were at most 0.5 eV lower.", "As a test of the program alone, VASP made r²SCAN+rVV10 single points on the same structures for 1099 steps of smaller fragments without spin. Its barriers differed from our DFT code's by a mean 0.004 eV (0.6% of their mean size), and by at most 0.03."], "outcome": "The top is a saddle that was converged on DFT's forces, with a negative curvature along its mode. DFT relaxations from its two sides gave the structures before and after it. Those could stop at 0.05 eV/Å, so either may be a shelf and no true minimum.", "top_above_the_reactants_eV": {"rev-vdW-DF2": 1.21, "r²SCAN+rVV10": 1.24, "optB88-vdW": 1.16, "RPBE": 1.18, "range": "0.08 eV, 7% of their mean size (0.08 eV without RPBE)"}, "reaction_energy_eV": {"rev-vdW-DF2": 1.02, "r²SCAN+rVV10": 0.98, "optB88-vdW": 0.96, "RPBE": 1.02, "range": "0.06 eV, 6% of their mean size (0.06 eV without RPBE)", "signs": "agree"}, "rates": {"about": "By transition-state theory, at kT/h over the highest in free energy of the top and the two sides, with no tunnelling, diffusion or count of equivalent paths. Where two fragments meet, a constant is per site, and is to be multiplied by both coverages. The adsorbate's atoms vibrate harmonically on a rigid slab, with imaginary modes and those under 50 cm⁻¹ raised to that, which understates the entropy of what is loosely bound.", "°C": [200, 300, 400], "forward": {"rev-vdW-DF2_zero_point_change_to_the_top_eV": -0.01, "rev-vdW-DF2_prefactor_over_the_top_at_300_°C_per_s": "5.5e+12", "log10_rate_constant_per_s": {"rev-vdW-DF2": [0.0, 2.2, 3.8], "r²SCAN+rVV10": [-0.4, 1.9, 3.5], "optB88-vdW": [0.5, 2.6, 4.2], "RPBE": [0.2, 2.4, 4.0], "range": [0.9, 0.7, 0.7], "range_without_RPBE": [0.9, 0.7, 0.7]}}, "backward": {"rev-vdW-DF2_zero_point_change_to_the_top_eV": -0.03, "rev-vdW-DF2_prefactor_over_the_top_at_300_°C_per_s": "6.8e+12", "log10_rate_constant_per_s": {"rev-vdW-DF2": [11.2, 11.5, 11.7], "r²SCAN+rVV10": [10.4, 10.9, 11.2], "optB88-vdW": [11.0, 11.4, 11.6], "RPBE": [11.4, 11.7, 11.9], "range": [1.0, 0.8, 0.7], "range_without_RPBE": [0.8, 0.6, 0.5]}}}, "in_rev-vdW-DF2": {"apart": {"Hf(NH2)*": "Hf to 4 Hf and 1 N; N to 1 Hf", "Hf*": "Hf to 4 Hf and 1 N", "NH2*": "N to 2 Hf"}, "along_the_path": {"before": {"eV_against_the_top_on_the_structures_mesh": -1.18, "parting_Hf1–N2_Å": 2.15, "bonded": "Hf to 4 Hf and 1 N; N to 1 Hf"}, "top": {"eV_against_the_top_on_the_structures_mesh": 0.0, "parting_Hf1–N2_Å": 3.1, "bonded": "Hf to 4 Hf and 1 N; N to 1 Hf"}, "after": {"eV_against_the_top_on_the_structures_mesh": -0.23, "parting_Hf1–N2_Å": 3.81, "bonded": "Hf to 4 Hf and 1 N; N to 2 Hf"}}, "at_the_top": {"bonds_to_the_slab_Å": {"Hf1–N(s)": [2.07], "Hf1–Hf(s)": [3.04, 3.06, 3.07, 3.11], "N2–Hf(s)": [2.23]}, "own_bonds_Å": {"N2–H3": 1.03, "N2–H4": 1.03}, "bader_charge_e": -0.34, "bader_charges_e": {"Hf1": 0.33, "N2": -1.29, "H3": 0.31, "H4": 0.3}, "work_function_eV": {"clean": 2.87, "with_it": 2.85}, "d_band_centre_of_the_bonded_atoms_when_clean_eV": 1.44, "moment_of_the_cell_μB": 1.2, "largest_move_of_a_slab_atom_Å": 0.18, "wavenumbers_cm-1": "194i 60 71 149 182 401 513 546 627 1474 3325 3421", "structure_Å": "Hf1 0.00 0.00 2.01; N2 3.04 -0.61 1.98; H3 3.33 -1.32 2.66; H4 2.96 0.29 2.48; Hf(s) -2.10 0.96 -0.02; Hf(s) -1.04 -2.10 -0.03; Hf(s) 1.00 2.02 -0.06; Hf(s) 2.05 -1.08 0.03; N(s) -0.02 -0.05 -0.06"}}, "run_times": ["a search for a fragment's poses with the learned potential PET-MAD (84 atoms): 96 s on 16 vCPUs (AMD EPYC).", "a search for a step's saddles with the learned potential PET-MAD (84 atoms): 447 s on 16 vCPUs (AMD EPYC).", "rev-vdW-DF2 search for a saddle and its ends in our DFT code, with the learned potential PET-MAD choosing the steps (84 atoms): 1,787 s on 16 vCPUs (Intel Xeon).", "rev-vdW-DF2 relaxation of a slab in our DFT code (80 atoms): 41 s on 16 vCPUs (AMD EPYC).", "rev-vdW-DF2 single point on a slab in our DFT code, with a search for lower electronic states, 3 runs (80 to 84 atoms): 29 to 619 s each on 16 vCPUs (AMD EPYC, Intel Xeon).", "r²SCAN+rVV10 single point on a slab in our DFT code, with a search for lower electronic states, 2 runs (80 to 84 atoms): 399 to 1,286 s each on 16 vCPUs (AMD EPYC, Intel Xeon).", "optB88-vdW single point on a slab in our DFT code, with a search for lower electronic states, 2 runs (80 to 84 atoms): 164 to 412 s each on 16 vCPUs (AMD EPYC, Intel Xeon).", "RPBE single point on a slab in our DFT code, with a search for lower electronic states, 2 runs (80 to 84 atoms): 51 to 337 s each on 16 vCPUs (AMD EPYC).", "searches for saddles and their ends with a learned potential, and not DFT (84 atoms): 18 s on one shared H100.", "rev-vdW-DF2 force constants of an adsorbate by finite differences in our DFT code (84 atoms): 2,296 s on 16 vCPUs (Intel Xeon)."]}